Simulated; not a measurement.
{"material": "anatase TiO₂ with 1 Ce for Ti in 8 formula units, stress-free", "wanted": "its permittivity, soft modes and gap, as a capacitor's dielectric", "series": ["anatase TiO₂ with 1 M for Ti in 8 formula units, stress-free: M changes", "anatase TiO₂ with n times 1 Ce for Ti, in the lowest arrangement found, stress-free: the share changes", "anatase TiO₂ with n times 1 Ce for Ti, with its cations in a quasi-random order, stress-free: the share changes"], "method": "Plane-wave PAW DFT in VASP 6.6.1 (a patched build, r10), at 0 K and without spin, in a neutral periodic cell, Ti₇CeO₁₆. It has a cutoff of 600 eV, mostly the GW potentials, a correction for Pulay stress, and 8 k-points, moved a quarter of a step off Γ. The learned potential PET-MAD searched for distortions from 34 shaken starts, and PBEsol relaxed its lowest minimum. Each functional relaxed the atoms and the lattice itself, and went on downhill wherever a vibration at Γ was unstable, alone or with a strain, whose stiffness was taken from the learned potential. So only distortions with this cell's period were tried. Force constants are by central differences: along all 69 directions in PBEsol, and along the soft and polar ones (17 in r²SCAN+rVV10 and 19 in the LDA) in the others, with PBEsol's between the rest. Optical permittivities and Born charges are by perturbation theory, which VASP doesn't have for meta-GGAs. So each permittivity that is labelled r²SCAN+rVV10 has that functional's structure and forces, but PBEsol's optical part and Born charges on that structure. For fields of 1 MV/cm, the atoms are relaxed at fixed strain under the field's forces on their zero-field Born charges, with the symmetry that the field leaves. Gaps are on a finer mesh through Γ. A hybrid's is for the r²SCAN+rVV10 structure, as PBEsol's gap there plus the hybrid's change from it on a coarse mesh. The dielectric-dependent hybrid is PBE0 with its share of exact exchange set to 1 over PBEsol's mean optical permittivity there.", "definitions": "Permittivities are relative and at fixed strain, for one domain with classical ions at 0 K, and have no part from moving walls, hopping defects or carriers. a, b and c are the conventional axes of the ideal anatase structure, as this cell deforms them. Where it shears them, values along a, b and c are along the three perpendicular directions that lie nearest to them. A mean is a third of the trace. A numerical range is for every force constant being 0.1 eV/Å² stiffer or softer, and a permittivity is given as over a value where a direction that carries a dipole is too flat to resolve. The permittivity between two fields is the change in electric displacement over the change in field, each applied to the relaxed cell. An axis's soft mode is the lowest transverse vibration that gives at least a tenth of the ions' permittivity along it, or else the one that gives most. Where several give about a tenth, a slight change in the forces can change which that is. A negative frequency is an imaginary one. A polar distortion is one that allows a polarisation which the ions on their ideal sites wouldn't, and may be only a dopant's off-centring. Shifts are from the nearest ideal sites, less the anions' mean shift. Their polarisation has no part from the electrons, and includes that of the atoms that move around a dopant or vacancy, which isn't ferroelectricity. Space groups hold within 0.012 Å, and coordinations are Hoppe's effective ones. A cell's framework is the bonds of the cations on Ti's sites, up to 1.3 times each one's mean length. The cell counts as its phase while it keeps most of the ideal framework's bonds, gains few others, and keeps roughly its shape, so it may be tilted, distorted, or rebuilt around a dopant.", "known_errors": ["Against measurements, where the first method is judged by marks that were set beforehand. In these checks alone, a cell with any polar distortion counts as having a 1/ε of 0, since none of the measured crystals is ferroelectric.", "1/ε of rutile, anatase, SnO₂ and GeO₂ at room temperature, in r²SCAN+rVV10, PBEsol and the LDA: 7 values are off by a mean 27%, 31% and 21%, or with signs −23%, −31% and −19% (mark 20%). That misses.", "1/ε of rutile, titanates and BaZrO₃ under 50 K, in r²SCAN+rVV10, PBEsol and the LDA: 6 values are off by a mean 32%, 49% and 31%, or with signs −27%, −49% and −2.7% (mark 20%). That misses.", "1/ε between undoped oxides or their axes, in r²SCAN+rVV10, PBEsol and the LDA: 20 changes are off by 23%, 24% and 26% of their mean size (mark 50%); the sign is right in 20, 20 and 20 of 20 (mark 80%). That passes. Scored again afterwards, with each polar cell's own permittivity: 20 changes are off by 24%, 26% and 26% of their mean size; the sign is right in 20, 19 and 20 of 20.", "1/ε with doping or alloying, in rutile, perovskites and MgO, where Al in rutile has only a sign, in r²SCAN+rVV10, PBEsol and the LDA: 7 changes are off by 132%, 122% and 136% of their mean size (mark 50%); the sign is right in 8, 5 and 7 of 10 (mark 80%). That misses. Scored again afterwards, with each polar cell's own permittivity: 7 changes are off by 62%, 72% and 63% of their mean size; the sign is right in 8, 6 and 7 of 10.", "SrTiO₃'s permittivity between ±1 MV/cm at room temperature, from a fit that is probably extrapolated, and which of two directions in rutile a field lowers more, in r²SCAN+rVV10, PBEsol and the LDA: 1 value is off by 39%, 54% and 17%, or with signs 39%, 54% and 17% (mark 30%); the sign is right in 1, 1 and 1 of 1 (mark 100%). That misses.", "Undoped oxides' soft modes at room temperature, in r²SCAN+rVV10, PBEsol and the LDA: 11 values are off by a mean 17%, 27% and 15%, or with signs −14%, −27% and −9% (mark 15%). That misses.", "Undoped oxides' lattice constants at room temperature, in r²SCAN+rVV10, PBEsol and the LDA: 12 values are off by a mean 0.2%, 0.3% and 1.2%, or with signs −0.2%, −0.3% and −1.2% (mark 0.5%). That passes.", "Undoped oxides' optical permittivity, which for the first method is PBEsol's on its structure, in r²SCAN+rVV10, PBEsol and the LDA: 7 values are off by a mean 15%, 16% and 15%, or with signs 15%, 16% and 15% (mark 10%). That misses.", "Undoped oxides' gaps, mostly optical ones, in HSE06, the dielectric-dependent hybrid, r²SCAN+rVV10, PBEsol and the LDA: 18 values are off by a mean 8%, 6%, 29%, 42% and 40%, or with signs −2.6%, 3.0%, −29%, −42% and −40% (mark 10%); 11 changes are off by 38%, 20%, 38%, 48% and 43% of their mean size (mark 50%); the sign is right in 10, 11, 10, 9 and 10 of 11 (mark 80%). That passes.", "A ferroelectric cell's permittivity is that of one frozen domain. So a dopant or strain that makes it more polar can lower it here, and yet raise it at room temperature, by bringing the Curie point nearer. No such permittivity has a check against measurements.", "A finer k-mesh moved a soft mode's force constant by up to 0.1 eV/Å² in rutile, anatase and SrTiO₃, which is about 3% of a permittivity of 100, and 30% of one of 1,000. Equivalent axes can differ by as much. Four cases were repeated whole on finer meshes, which moved their gaps by under 1%.", "In the first 63 repeats in Quantum ESPRESSO, with other potentials, PBEsol's 1/ε differed by a median 3%. Soft crystals differed more: KTaO₃'s permittivity was about 330 here and 2,500 there, and BaO's 109 and 75.", "A doped cell is one arrangement, and not an average over them. So the arrangement, and the cell's shape, can decide the sign of a change, and of a trend with the share.", "The learned potential slightly favours polar forms. Of the first 135 cells that were searched again from another seed, two ended lower, by 1 and 4 meV per formula unit. "], "doubts": ["Some of these results are doubtful; see the notes after them."], "principal_static_permittivities": {"LDA": [24.5, 70.3, 93.2]}, "optical_permittivity_along_a_b_c": {"LDA": [6.56, 6.84, 6.12]}, "soft_mode_along_a_b_c_per_cm": {"LDA": [87, 61, 266]}, "its_share_of_the_ions'_permittivity": {"LDA": [0.12, 0.35, 0.12]}, "gap_eV": {"LDA": 1.8, "HSE06": 3.45, "dielectric-dependent hybrid": 3.24}, "dielectric-dependent_hybrid's_share_of_exact_exchange": 0.155, "space_group": {"r²SCAN+rVV10": "Cmm2, with a polar distortion", "PBEsol": "Cm, with a polar distortion", "LDA": "Cmm2, with a polar distortion"}, "a_b_c_A": {"LDA": [3.814, 3.74, 9.988]}, "angles_deg": {"LDA": [90.0, 90.0, 90.0]}, "volume_per_formula_unit_A3": {"LDA": 35.62}, "polarisation_of_the_ions'_shifts_by_formal_charges_uC_per_cm2": {"LDA": 8.2}, "changes": {"from": "anatase TiO₂, stress-free", "the permittivity between fields of ±1 MV/cm along the most polarisable axis": {"LDA": 20.4, "methods_agree_on_the_sign": "yes"}, "the gap, in eV": {"LDA": -0.31, "HSE06": -0.24, "dielectric-dependent hybrid": -0.26, "methods_agree_on_the_sign": "yes"}}, "notes_on_the_results": {"doubts": ["In r²SCAN+rVV10, PBEsol and the LDA a vibration that carries a dipole is so soft that the static permittivity along b (the most polarisable axis in PBEsol) is uncertain by more than 20%.", "The functionals end in different space groups, which adds to their differences.", "In r²SCAN+rVV10, PBEsol and the LDA the cell is polar, so its permittivity may be a frozen ferroelectric's, and far from that at room temperature."]}, "run_times": ["a search with the learned potential PET-MAD (24 atoms): 118 s on 16 vCPUs (AMD EPYC).", "PBEsol relaxation in VASP, 2 runs (24 atoms): 307 to 495 s each on 16 vCPUs (AMD EPYC, Intel Xeon).", "PBEsol forces on displaced atoms in VASP, 4 runs (24 atoms): 1,184 to 1,728 s each on 16 vCPUs (AMD EPYC).", "r²SCAN+rVV10 relaxation in VASP (24 atoms): 1,263 s on 16 vCPUs (AMD EPYC).", "PBEsol permittivity and Born charges by perturbation theory in VASP, 2 runs (24 atoms): 617 to 1,538 s each on 16 vCPUs (AMD EPYC, Intel Xeon).", "r²SCAN+rVV10 forces on displaced atoms in VASP, 2 runs (24 atoms): 873 to 1,802 s each on 16 vCPUs (AMD EPYC).", "r²SCAN+rVV10 relaxation under constant forces in VASP, 2 runs (24 atoms): 790 to 1,368 s each on 16 vCPUs (AMD EPYC, Intel Xeon).", "r²SCAN+rVV10 levels on a fine mesh in VASP (24 atoms): 530 s on 16 vCPUs (Intel Xeon).", "PBEsol relaxation under constant forces in VASP, 2 runs (24 atoms): 486 to 500 s each on 16 vCPUs (AMD EPYC).", "PBEsol levels on a fine mesh in VASP, 2 runs (24 atoms): 507 to 536 s each on 16 vCPUs (AMD EPYC).", "LDA relaxation in VASP (24 atoms): 428 s on 16 vCPUs (AMD EPYC).", "LDA forces on displaced atoms in VASP, 3 runs (24 atoms): 190 to 1,050 s each on 16 vCPUs (AMD EPYC).", "LDA permittivity and Born charges by perturbation theory in VASP (24 atoms): 512 s on 16 vCPUs (AMD EPYC).", "LDA relaxation under constant forces in VASP (24 atoms): 292 s on 16 vCPUs (AMD EPYC).", "LDA levels on a fine mesh in VASP (24 atoms): 578 s on 16 vCPUs (AMD EPYC).", "HSE06 single point in VASP (24 atoms): 642 s on 32 vCPUs (AMD EPYC).", "dielectric-dependent hybrid single point in VASP (24 atoms): 728 s on 32 vCPUs (AMD EPYC)."]}